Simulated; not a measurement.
{"formula": "Ni2SiO4", "space_group": "Fd-3m", "property": "vacancy", "of": {"defect": "O vacancy", "charge": 0}, "method": {"name": "r²SCAN+U (U = 2.4 eV on Ni) supercell, relaxed in a fixed cell", "program": "dft"}, "notes": ["Those differ slightly, which adds to the error of any difference between the runs, and can by itself fail a check.", "It is in an antiferromagnetic supercell of 112 atoms that repeats every 11.4 Å.", "With a U, the energy of elemental O has a shift that is fitted to measured formation enthalpies.", "In the compound the chemical potential of O is at most its element's, and wherever it is lower, the vacancy costs less by as much.", "Only the neutral defect was calculated, though in a crystal with a gap a charged one may cost less.", "The remaining notes are on the crystal's structure and ground state.", "The measured crystal that matches it was made under high pressure, and may be only metastable at normal pressure.", "In our tests on oxides of divalent Mn or Ni, the gap in r²SCAN with a U was mostly too narrow, by up to 1.8 eV.", "r²SCAN+U can choose the wrong magnetic order, or give one to a crystal that really has none."], "values": {"formation_energy_with_its_atom_put_in_its_element_eV": 5.82, "element_as": "O₂'s fitted energy", "change_of_net_moment_muB": 0.0}, "structure": {"origin_choice": 2, "cell": {"a": 8.057}, "sites": [["Ni", "16c", 0, 0, 0], ["Si", "8b", 0.375, 0.375, 0.375], ["O", "32e", 0.2563, 0.2563, 0.2563]], "relaxed_in": "r²SCAN+U (U = 2.4 eV on Ni)", "starting_structure": "a measured one from the Crystallography Open Database"}, "ground_state": {"method": "r²SCAN+U", "program": "dft", "energy_above_hull_meV_per_atom": 0, "magnetic_order": "antiferromagnetic"}, "notes_on_the_results": {"notes": ["A magnetic order or a slight distortion makes its O atoms unlike, and this is the cheapest that was calculated.", "Relaxing moves the nearest atom, Si, by 0.04 Å inwards.", "The crystal's gap in r²SCAN+U is 3.68 eV, and the vacancy leaves 1.0 electrons in it, about 0.3 eV above the valence band, and 1.0 electrons in it, about 1.1 eV above the valence band, and 2.0 empty states in it, about 3.3 eV above the valence band. Further empty levels lie down to about 0.3 eV under the conduction band.", "Taken as a simple anion's, the vacancy frees two electrons. A U can hold them on single atoms, so relaxations were started with them on chosen atoms, and with none chosen. In the lowest, no single atom with a U takes up much of them. Of the four starts, three ended in that state. The start on 2 Ni at 2.1 Å ended with them on no single atom with a U, 0.99 eV higher. Other placements may be lower.", "A learned potential (PET-OMat) gave DFT its first guesses, and found no other low minimum by pushing the atoms around this vacancy. Also relaxed: another O, 0.06 eV higher (its largest move is Ni's 0.10 Å and its highest filled level lies about 0.9 eV above the valence band)."]}, "run_times": {"this_property": ["The learned potential PET-OMat, relaxations of a supercell with a vacancy (111 atoms, 2 defect positions): 79 s on 16 vCPUs (AMD EPYC).", "r²SCAN+U relaxation in a fixed cell, 7 runs (2×2×2 k-mesh, spin-polarised): from 98 s (111 atoms, 5 steps) to 4.0 min (111 atoms, 6 steps) on 16 vCPUs (AMD EPYC), summing to 18 min.", "r²SCAN+U single point, 2 runs (28 atoms, spin-polarised): 13 s (32 k-points) and 30 s (64 k-points) on 4 vCPUs (Intel Xeon 6975P-C).", "r²SCAN+U single point, 2 runs (111 atoms, 16 k-points, spin-polarised): 2.4 to 2.5 min each on 16 vCPUs (AMD EPYC).", "r²SCAN+U relaxation in a fixed cell (111 atoms, 2×2×2 k-mesh, spin-polarised, 7 steps): 28 min on 16 vCPUs (AMD EPYC).", "Together these used 14 vCPU-hours.", "Its runs, timed or not, include those on the perfect crystal, but not any shared ones behind its element's energy."]}}